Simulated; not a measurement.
{"formula": "CsPH2Cl8", "space_group": "P-1", "property": "orbital make-up of the electronic states", "method": {"name": "r²SCAN+rVV10, with Löwdin's projections of the states", "program": "our DFT code", "known_error": "In our tests on 61 crystals, our DFT code and VASP agreed within 0.05 eV on a centre and 1 point on a share nine times in ten, but another choice of orbitals often changes a share by 10 to 60% of itself, and typically moves a centre by 0.1 eV, or by 0.3 for an early metal's d and 0.7 for a metal's p."}, "notes": ["Our DFT code projects the states on free atoms' orbitals, made orthogonal by Löwdin's method, and our own script averages over energy, so counts and shares are approximate.", "A shell's centre is the mean energy of the middle 80% of its filled states, over all its element's atoms, and its marks are the means around their 10% and 90% points. Its count includes its share of the bonds, so a formally empty shell has one too.", "Energies are from the valence-band top, and states are counted down to −12 eV, or −17 for Cs 5p, P 3p and Cl 3p. A shell may have gaps between its marks, so its centre is a mean and needn't be a level. Weight in a distant band can pull a mark far out, and the centre too.", "The shares of the highest filled and the lowest empty state are means over any states that are degenerate with them. Those within 0.3 eV can differ, since a flatter band nearby can outweigh that state.", "The rest of the states lies in shells that aren't named, such as most elements' outer s, or in no orbital, as between the atoms. At the lowest empty state it is so large that the named shells are a poor description. Most metals' empty p shells aren't projected on, so their neighbours' counts and shares take in part of that weight.", "The empty d shell of Cs isn't projected on, so the other atoms' shares take in part of that weight.", "These states are calculated without spin–orbit coupling, which would split Cs 5p.", "The remaining notes are on the crystal's structure and ground state.", "The gap of a halide in r²SCAN+rVV10 is typically 25 to 35% too narrow, by our tests."], "structure": {"cell": {"a": 6.237, "b": 6.255, "c": 7.664, "alpha": 76.68, "beta": 84.61, "gamma": 83.45}, "sites": [["Cs", "1a", 0, 0, 0], ["P", "1g", 0, 0.5, 0.5], ["H", "2i", 0.3917, 0.2204, 0.2771], ["Cl", "2i", 0.0916, 0.5437, 0.7538], ["Cl", "2i", 0.197, 0.1837, 0.5397], ["Cl", "2i", 0.2745, 0.6632, 0.3667], ["Cl", "2i", 0.4612, 0.2132, 0.1127]], "relaxed_in": "r²SCAN+rVV10", "starting_structure": "a calculated one from the Alexandria database"}, "values": {"filled_shells": {"Cs 5p": {"electrons_per_atom": 6.0, "centre_eV": -6.07, "lower_mark_eV": -6.2, "upper_mark_eV": -5.3}, "P 3p": {"electrons_per_atom": 2.6, "centre_eV": null, "lower_mark_eV": null, "upper_mark_eV": -5.0}, "H 1s": {"electrons_per_atom": 0.4, "centre_eV": -5.15, "lower_mark_eV": -5.7, "upper_mark_eV": -4.8}, "Cl 3p": {"electrons_per_atom": 5.3, "centre_eV": -1.89, "lower_mark_eV": -5.2, "upper_mark_eV": -0.3}}, "shares_within_0.3_eV_of_the_valence_band_top_percent": {"Cl 3p": 100}, "shares_within_0.3_eV_of_the_conduction_band_bottom_percent": {"Cl 3p": 61, "the rest": 39}, "shares_of_the_highest_filled_state_percent": {"Cl 3p": 100}, "shares_of_the_lowest_empty_state_percent": {"Cl 3p": 58, "the rest": 42}}, "ground_state": {"method": "r²SCAN+rVV10", "program": "our DFT code", "energy_above_hull_meV_per_atom": 24, "magnetic_order": "none"}, "notes_on_the_results": {"notes": ["Part of P 3p lies far down, among the s bands, which pull its lower mark down to −14.7 eV, and can pull its centre too, which comes out at −8.30 eV, so neither is given as a value.", "The highest energy at which Cs 5p holds most of the states is −5.95 eV, and the next band begins 0.40 eV above that."]}, "run_times": {"this_property": ["Our DFT code, r²SCAN+rVV10 single point with density of states (12 atoms, 4×4×4 k-mesh, 648-point k-mesh for the density of states): 49 s on 16 vCPUs (Intel Xeon)."]}}